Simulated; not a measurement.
{"formula": "PbBiIO6", "space_group": "P312", "property": "refractive index and optical absorption", "method": {"name": "r²SCAN with spin–orbit coupling, by independent particles, with the shift that would give HSE06's gap without the coupling, and without excitons, local fields or phonons", "program": "dft", "known_error": "In our tests it missed 15 measured gaps of compounds of Tl, Pb or Bi by 0.4 eV on average, mostly too low, and eight refractive indices were 4% too high."}, "notes": ["Each transition is smeared by 0.1 eV, which limits how well an onset is placed.", "In our tests on five halides of Tl or Pb, HSE06's gap with the coupling was 0.4 to 1.0 eV narrower than the measured one.", "The remaining notes are on the crystal's structure and ground state.", "With spin–orbit coupling a gap in r²SCAN is usually too narrow, so it needn't be nearer the real one than the gap without."], "values": {"refractive_index_at_long_wavelengths": 2.21, "electronic_permittivity": 4.89, "refractive_index_at_589_nm": 2.33, "refractive_index_at_589_nm_by_polarisation": {"across c": 2.39, "along c": 2.21}, "birefringence_at_long_wavelengths": 0.155, "birefringence_at_589_nm": 0.184, "abbe_number": 12, "onset_of_direct_absorption_at_1_per_μm_eV": 2.99, "onset_above_band_gap_eV": 0.31, "onset_of_direct_absorption_at_10_per_μm_eV": 3.46, "direct_absorption_at_589_nm_per_μm": 0, "efficiency_of_an_ideal_solar_cell_0.5_μm_thick_by_direct_absorption_percent": 4.5}, "structure": {"cell": {"a": 5.749, "c": 5.072}, "sites": [["Pb", "1a", 0, 0, 0], ["Bi", "1d", "1/3", "2/3", 0.5], ["I", "1f", "2/3", "1/3", 0.5], ["O", "6l", 0.399, 0.0588, 0.7125]], "relaxed_in": "r²SCAN", "starting_structure": "a calculated one from the Alexandria database"}, "ground_state": {"method": "r²SCAN", "program": "dft", "energy_above_hull_meV_per_atom": 74, "magnetic_order": "none"}, "notes_on_the_results": {"notes": ["Every transition is moved up by 0.79 eV, which without the coupling would make the least direct gap 3.22 eV, as in HSE06. The coupling narrows r²SCAN's least direct gap by 0.35 eV, to 2.07 eV, which the shift makes 2.87 eV. It narrows r²SCAN's band gap by 0.34 eV, and the same change turns the 3.02 eV in HSE06 into 2.68 eV.", "Some polarisation reaches 1 per μm at 2.94 eV, and at 3.32 eV all of them do, a spread of 0.38 eV. By axis, it is first reached at 2.94 eV across c and 3.32 eV along c.", "Up to 10 eV, the mean ε₂, smoothed by 0.1 eV, has peaks of 4.5 at 4.4 eV, 4.2 at 5.0 eV, 4.8 at 6.8 eV and 4.1 at 9.0 eV.", "Sunlight (AM1.5G) offers 4.2 mA/cm² above the band gap of 2.68 eV, of which a film 500 nm thick on a mirror, with no reflection at its front, absorbs 2.1 by direct transitions. With only the radiative loss of a perfect absorber with that gap, a film's efficiency would be 4.5%.", "Without the coupling, by the same functional and shift, absorption would reach 1 per μm at 3.23 eV, which is 0.21 eV above its band gap of 3.02 eV; the spread between polarisations would be 0.42 eV; the index at 589 nm would be 2.25; the Abbe number would be 15.2; a film's efficiency would be 2.4%.", "The remaining notes are on the crystal's structure and ground state.", "Without spin–orbit coupling, a wide gap in r²SCAN of an oxide of Bi is typically within about 10% of the measured edge of absorption."]}, "run_times": {"this_property": ["r²SCAN single point, 2 runs (9 atoms): 9 s (80 k-points) and 17 s (324 k-points) on 4 vCPUs (Intel Xeon).", "HSE06 single point with band energies (9 atoms, 80 k-points, bands at 4 k-points): 44 s on 16 vCPUs (Intel Xeon).", "r²SCAN+SOC single point with band energies (9 atoms, 80 k-points, with a search for the band edges over many further k-points): 9 s on 16 vCPUs (Intel Xeon).", "r²SCAN+SOC single point with independent-particle optics (9 atoms, 96 k-points, 12,000-point k-mesh for the optics, 144 bands): 14 min on 16 vCPUs (AMD EPYC).", "r²SCAN single point with independent-particle optics (9 atoms, 96 k-points, 12,000-point k-mesh for the optics, 72 bands): 2.8 min on 16 vCPUs (Intel Xeon).", "r²SCAN single point with independent-particle optics (9 atoms, 150 k-points, 72 bands, k·p interpolation between the k-points): 48 s on 4 vCPUs (Intel Xeon).", "Together these used 4.8 vCPU-hours."]}}